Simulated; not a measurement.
{"formula": "TbMgSn", "space_group": "I4/mmm", "property": "relaxed structure and formation energy", "method": {"name": "r²SCAN", "program": "our DFT code", "known_error": "On compounds of trivalent lanthanides with 4f in the core in our tests, it missed measured volumes by 1.5% and five formation enthalpies by 0.1 eV per atom on average. Its competing phases and elements may have used one too. Put on one zero, their energies agreed within 0.13 meV per atom in nine of ten, but about one magnetic run in fifty ended in another state."}, "notes": ["A learned potential took the relaxation's first steps, and DFT finished it. No distortion of lower symmetry was looked for, except any that an order of spins or orbitals brings, so the crystal may be unstable against one.", "The values with spin–orbit coupling rest on a further run, with no atom moved. All the others leave it out. The coupling's change in the states at the Fermi level is from a coarse mesh of k-points, which in our tests left it up to 0.06 per eV per atom off.", "The hull is built from a list of measured and predicted phases of these elements, in the same method. Most of those were relaxed by a learned potential and then loosely by DFT, which in a few left the potential's cell as it was.", "The states at the Fermi level are averaged over about 0.1 eV.", "Tb is calculated as trivalent, with its 4f electrons held in the core, so their moment and levels are left out. Its PAW file is pslibrary's, regenerated with an added f projector that was set by agreement with VASP.", "Holding 4f in the core leaves false steps in formation energy from one lanthanide to the next. The energy above the hull mostly cancels these steps. r²SCAN puts grey tin, the reference for Sn, about 0.1 eV per atom too far below white tin, the metal (against the real difference in Mehl et al., arXiv:2010.07168). So a metal's formation energy can be about 0.1 eV too high for each Sn atom, as our fit to measured intermetallics also finds, with a wide scatter. That changes its energy above the hull only where elemental Sn is a competing phase. A frozen 4f shell overstates the lanthanides' contraction. In our r²SCAN tests against measured cells, insulators' volumes were typically 2% too large with Pr or Nd and 1 to 2% too small with Dy to Tm, against 0.5% too large with Y, La or Lu.", "Its values with spin–orbit coupling are our DFT code's without it, plus the changes that VASP finds in r²SCAN, since our DFT code can't add it with our PAW files that hold 4f electrons in the core."], "caution": "Some of these results are doubtful; see the notes after them.", "structure": {"cell": {"a": 4.398, "c": 15.897}, "sites": [["Tb", "4e", 0, 0, 0.166], ["Mg", "4c", 0, 0.5, 0], ["Sn", "4e", 0, 0, 0.3641]], "relaxed_in": "r²SCAN", "before_relaxation": {"source": "a calculated one from the Materials Project", "space_group": "I4/mmm", "cell": {"a": 4.397, "c": 15.903}, "sites": [["Tb", "4e", 0, 0, 0.1667], ["Mg", "4c", 0, 0.5, 0], ["Sn", "4e", 0, 0, 0.3642]]}}, "values": {"formation_energy_eV_per_atom": -0.682, "energy_above_hull_meV_per_atom": 0, "band_gap_eV": 0.0, "states_at_fermi_level_per_eV_per_atom": 0.34, "unenhanced_sommerfeld_coefficient_mJ_per_K2_per_mol_of_atoms": 0.8, "density_g_per_cm3": 6.52, "volume_Å3_per_atom": 25.62, "magnetic_order_without_4f_moments": "none", "formation_energy_with_spin_orbit_eV_per_atom": -0.681, "band_gap_with_spin_orbit_eV": 0.0, "states_at_fermi_level_with_spin_orbit_per_eV_per_atom": 0.34, "dimensions_of_bonding": 3, "is_polar": false, "nearest_neighbours_Å": {"Mg–Sn": 3.08, "Tb–Sn": 3.15}, "neighbours": {"Tb": "5 Sn at 3.15 Å and 4 Mg at 3.44 Å", "Mg": "4 Sn at 3.08 Å, 4 Mg at 3.11 Å and 4 Tb at 3.44 Å", "Sn": "4 Mg at 3.08 Å and 5 Tb at 3.15 Å"}, "lowest_mixture_of_other_formulas": [{"formula": "Tb2MgSn2", "space_group": "P4/mbm", "share_of_atoms": 0.833, "formation_energy_eV_per_atom": -0.742, "structure_is_by_analogy": true}, {"formula": "Mg", "share_of_atoms": 0.167}], "energy_above_that_mixture_meV_per_atom": -63}, "measured": ["The measured magnetic order is antiferromagnetic, in an incommensurate modulated pattern, by neutron diffraction, on a powder (Lemoine et al., Journal of Magnetism and Magnetic Materials, 2011). The calculation holds the 4f electrons of Tb in the core, and so leaves out their moments.", "A real order can be non-collinear, or repeat over a longer distance than any of the few arrangements that are calculated."], "notes_on_the_results": {"notes": ["The formation energy is relative to hcp Tb (taken without spin, though weak 5d moments would lower it by about 20 meV per atom), hcp Mg and grey Sn.", "Learned potentials relaxed some other structures of this formula and put them higher, and DFT didn't calculate them, so one may still be lower. The nearest are in space groups Pnma and P6_3/mmc, and are estimated to lie about 40 and 115 meV per atom higher.", "The relaxed crystal is itself among the listed phases, one from the Materials Project, and the Materials Project or the COD lists a sample in its space group.", "No lower state came from starting with parallel spins."]}, "run_times": {"relaxation_and_ground_state": ["The learned potential PET-OMat, first guess at the structure, which DFT may not use (6 atoms): 9 s on 4 vCPUs (AMD EPYC).", "Our DFT code, r²SCAN single point, 5 runs (6 atoms): from 6 s (243 k-points, light settings) to 12 s (243 k-points, spin-polarised, light settings) on 4 vCPUs (AMD EPYC), summing to 53 s.", "Our DFT code, r²SCAN relaxation (6 atoms, 243 k-points, 6 steps): 16 s on 4 vCPUs (AMD EPYC).", "Our DFT code, r²SCAN single point with band energies (6 atoms, 400 k-points, bands at 172 k-points): 18 s on 4 vCPUs (AMD EPYC)."]}}